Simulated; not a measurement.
{"formula": "CrFe", "space_group": "Cmme", "property": "relaxed structure and formation energy", "method": {"name": "r²SCAN", "program": "dft", "known_error": "On magnetic metals in our tests, it missed measured formation enthalpies by 0.08 eV per atom and volumes by 2% on average. Its competing phases and elements may have used any of our builds. Put on one zero, their energies agreed within 0.13 meV per atom in nine of ten, but about one magnetic run in fifty ended in another state."}, "notes": ["A learned potential took the relaxation's first steps, and DFT finished it. No distortion of lower symmetry was looked for, except any that an order of spins or orbitals brings, so the crystal may be unstable against one.", "The hull is built from a list of measured and predicted phases of these elements, in the same method. Most of those were relaxed by a learned potential and then loosely by DFT, which in a few left the potential's cell as it was.", "In our tests the cohesive energies of 22 transition metals missed by 0.4 eV per atom on average, and a compound carries its elements' errors in proportion.", "The states at the Fermi level are averaged over about 0.1 eV.", "The formation energy is relative to antiferromagnetic bcc Cr and ferromagnetic bcc Fe.", "r²SCAN puts the magnetic metals Cr, Fe and Co too low in energy beside many of their compounds, so one that has been made can seem unstable, most of all where that element is among its competing phases. In our tests, the formation energies of CoSb, Co₂P, Zr₂Co, HfCo₂, FeGe, FeSi and Cr₃Si lay about 0.1 to 0.2 eV per atom above measured ones, but those of Pt's alloys with Cr or Fe (CrPt₃, FePt, FePt₃ and Fe₃Pt) lay about as far below.", "r²SCAN can give a metal moments that are too large, or that the real one lacks, and can choose the wrong order."], "caution": "Some of these results are doubtful; see the notes after them.", "values": {"formation_energy_eV_per_atom": 0.192, "energy_above_hull_meV_per_atom": 192, "cohesive_energy_eV_per_atom": 3.88, "band_gap_eV": 0.0, "states_at_fermi_level_per_eV_per_atom": 0.67, "unenhanced_sommerfeld_coefficient_mJ_per_K2_per_mol_of_atoms": 1.58, "density_g_per_cm3": 7.85, "volume_Å3_per_atom": 11.4, "magnetic_order": "antiferromagnetic", "kind_of_order_is_decided_in_this_method": false, "net_moment_μB_per_formula_unit": 0.0, "dimensions_of_bonding": 3, "is_polar": false, "nearest_neighbours_Å": {"Cr–Cr": 2.44, "Fe–Fe": 2.44}, "neighbours": {"Cr": "10 Cr (6 at 2.44, 2 at 2.80 and 2 at 2.86 Å) and 4 Fe (2 at 2.48 and 2 at 2.83 Å)", "Fe": "10 Fe (6 at 2.44 to 2.47 and 4 at 2.82 to 2.86 Å) and 4 Cr (2 at 2.48 and 2 at 2.83 Å)"}, "lowest_mixture_of_other_formulas": [{"formula": "Cr", "share_of_atoms": 0.5}, {"formula": "Fe", "share_of_atoms": 0.5}], "energy_above_that_mixture_meV_per_atom": 192}, "measured": ["Measured on Fe0.5Cr0.5 (alloy, Im-3m): saturation moment per atom 0.93 μB (saturation magnetisation at 0 K)."], "structure": {"cell": {"a": 2.864, "b": 3.963, "c": 8.035}, "sites": [["Cr", "4g", 0, 0.25, 0.1229], ["Fe", "4g", 0, 0.25, 0.6252]], "relaxed_in": "r²SCAN", "before_relaxation": {"source": "a calculated one from the Alexandria database", "space_group": "Cmme", "cell": {"a": 2.885, "b": 3.961, "c": 8.011}, "sites": [["Cr", "4g", 0, 0.25, 0.1248], ["Fe", "4g", 0, 0.25, 0.6253]]}}, "notes_on_the_results": {"notes": ["Learned potentials relaxed some other structures of this formula and put them higher, and DFT didn't calculate them. The nearest is in space group Cmmm, and is estimated to lie about 65 meV per atom higher.", "The relaxed crystal is itself among the listed phases, one from Alexandria.", "The magnetic order is undecided, since the lowest states are too close to rank with confidence."]}, "run_times": {"relaxation_and_ground_state": ["The learned potential PET-OMat, first guess at the structure, which DFT may not use (4 atoms): 11 s on 4 vCPUs (AMD EPYC).", "r²SCAN single point, 24 runs: from 7 s (4 atoms, 192 k-points, spin-polarised) to 23 s (4 atoms, 1,024 k-points, spin-polarised, light settings) on 4 vCPUs (AMD EPYC), summing to 6.2 min.", "r²SCAN single point, 6 runs (spin-polarised): from 12 s (8 atoms, 512 k-points, light settings) to 21 s (8 atoms, 2,304 k-points) on 16 vCPUs (AMD EPYC), summing to 92 s.", "r²SCAN relaxation, 6 runs (spin-polarised): from 11 s (8 atoms, 400 k-points, 4 steps) to 27 s (8 atoms, 2,304 k-points, 4 steps) on 16 vCPUs (AMD EPYC), summing to 1.8 min.", "r²SCAN single point (4 atoms, 960 k-points, spin-polarised, light settings): 31 s on 4 vCPUs (AMD EPYC).", "r²SCAN single point with band energies (8 atoms, 2,304 k-points, bands at 450 k-points, spin-polarised): 32 s on 16 vCPUs (AMD EPYC).", "Together these used 90 vCPU-minutes."]}}